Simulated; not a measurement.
{"material": "Two layers of PtS₂, parallel", "series": ["One layer on PtS₂, parallel, on a common lattice: the upper layer changes", "PtS₂ on one layer, parallel, on a common lattice: the lower layer changes", "Bilayers of one compound, octahedral (T), with a centre of inversion: the compound changes"], "method": "Plane-wave PAW DFT in VASP, with static nuclei and a dipole correction, for a free-standing stack. It's relaxed in r²SCAN+rVV10 at 400 eV and 12×12 k-points, and again in each of rev-vdW-DF2, optB86b-vdW and LDA, on that method's own lattice. The lattice is the lone layer's. HSE06-D3(BJ) gives single points on the r²SCAN+rVV10 structures, at 350 eV and 9×9 k-points. Levels are generalised Kohn–Sham ones, on the mesh and the lines of symmetry, or for HSE06 on its mesh and at the main method's edges and valleys. Spin–orbit coupling is left out unless it's named, and starts with spin were tried in r²SCAN+rVV10. Each layer's type of structure is assumed, and it may never have been made in that form. The whole upper layer is shifted along the cell's long diagonal, and at each shift only its mean place in the plane is held. Each stacking keeps its symmetry, which in the hollows is threefold. Barriers and stresses are read from a Fourier series through those energies and slopes. Real bilayers switch by moving their walls, so the barrier gives no coercive field. The FFT grids are set by hand, so that compared runs share them, and VASP warns wherever one is under its accurate size.", "definitions": "In the eclipsed stacking the facing anions lie over each other, and the hollow ones are a third and two thirds of the cell's long diagonal from it. A stacking's letters are its planes' sites from the bottom, with capitals for the anions and a space between layers. Two layers are parallel if the sites run the same way from the first plane of each to its second. The binding energy is against the layers alone on the same lattice, per area of one interface, and a spacing is between the facing planes of atoms.", "known_errors": ["Against measurements, r²SCAN+rVV10's mean absolute error, as a share of their mean, is 16% for the steps of BN's and four dichalcogenides' parallel stacks of 2 to 6 layers (chiefly Wang et al., arXiv:2108.07659, and Cao et al., arXiv:2407.20303; 14 values, mostly too low; 18% in changes between like cases, with 13 of 16 the right way; mark met); 2.8% for a BN bilayer's steps up to 1.7 GPa (arXiv:2609.30491; 5 values, mostly too high; 13% in changes between like cases, with 10 of 10 the right way; mark met); 6% for the splittings at K between the layers of WSe₂ (2 values; 36% in changes between like cases, with 1 of 1 the right way; mark met); 7% for bilayers' shear modes (10 values, mostly too low; 29% in changes between like cases, with 4 of 4 the right way; mark met); 6% for their breathing modes (7 values, mostly too low; 48% in changes between like cases, with 5 of 5 the right way; mark met); 51% for a shear wall's width in WS₂ (Weston et al., arXiv:1911.12664, who don't define it; 1 value, too high; mark missed); 0.3% for hexagonal layers' lattice constants, against their bulk crystals' (11 values, mostly too high; 2.2% in changes between like cases, with 53 of 53 the right way; mark met); 1.6% for the distances between layers' middles, against their bulk crystals' (13 values, mostly too high; 3.4% in changes between like cases, with 67 of 67 the right way; mark met). The marks are our own, and were set beforehand.", "Barriers and binding energies weren't checked against measurements. In an early sample of these bilayers, the bridge's energy differs from the RPA's by 6% (40 cases, and 30% at worst) in r²SCAN+rVV10, and by 77% (40 cases, mostly above, and 124% at worst) in HSE06-D3(BJ). Neither the RPA nor HSE06-D3(BJ) has its own spacings, on which that energy depends steeply.", "The LDA has no long-range dispersion. Its binding energies in an early sample of bilayers differ from r²SCAN+rVV10's by 34% (144 cases, mostly below, and 50% at worst).", "In an early sample, Quantum ESPRESSO differs from VASP by 7% (47 cases, mostly below, and at worst −9.9 against +1.9 mV) in the step, and 11% (56 cases, mostly below, and 18% at worst) in the bridge's energy. Each such percentage is the sum of the differences' sizes over the sum of the values'. A later case can differ by more than the sample's worst.", "A Janus layer's own step differs between the codes through Quantum ESPRESSO's potentials, which were made for PBE. In one MoSSe layer its step is 11% under VASP's with PseudoDojo's and 5% over with SG15's, while harder potentials move VASP's by under 2%.", "Band edges and gaps weren't checked against measurements. These methods' gaps, HSE06's included, are usually under a free layer's quasiparticle gap."], "layers_from_the_bottom": [{"layer": "PtS₂", "structure": "octahedral (T)", "r²SCAN+rVV10": {"own_lattice_constant_A": 3.527, "strain_percent": 0.0, "size_of_its_own_step_V": 0.0}}], "symmetry": "The pair has a centre of inversion at every shift, so no stacking has a dipole, and it isn't a sliding ferroelectric.", "lattice_constant_A": {"r²SCAN+rVV10": 3.527, "rev-vdW-DF2": 3.547, "optB86b-vdW": 3.544, "LDA": 3.519}, "binding_energy_in_the_lower_hollow_meV_per_A2": {"r²SCAN+rVV10": 20.11, "LDA": 20.23}, "stackings": {"first hollow": {"sites": "AbC AbC", "spacing_A": {"r²SCAN+rVV10": 2.773, "rev-vdW-DF2": 2.529, "optB86b-vdW": 2.552, "LDA": 2.206}, "upward_force_left_on_the_upper_layer_eV_per_A_per_cell": {"HSE06-D3(BJ)": -0.127}, "shear_mode_of_rigid_layers_per_cm": {"r²SCAN+rVV10": 23.7, "rev-vdW-DF2": 30.2, "optB86b-vdW": 29.4, "LDA": 41.9}, "breathing_mode_of_rigid_layers_per_cm": {"r²SCAN+rVV10": 25.2, "rev-vdW-DF2": 27.4, "optB86b-vdW": 26.7, "LDA": 39.0}, "gap_eV": {"r²SCAN+rVV10": 1.227, "rev-vdW-DF2": 0.837, "rev-vdW-DF2 with spin–orbit coupling": 0.873, "optB86b-vdW": 0.871, "LDA": 0.623, "HSE06": 1.799}, "valence_and_conduction_edges_against_the_vacuum_above_eV": {"r²SCAN+rVV10": [-6.048, -4.821], "rev-vdW-DF2": [-5.838, -5.001], "rev-vdW-DF2 with spin–orbit coupling": [-5.84, -4.968], "optB86b-vdW": [-5.81, -4.939], "LDA": [-5.577, -4.954], "HSE06": [-6.351, -4.552]}, "their_places": {"r²SCAN+rVV10": ["0.25 of the way from Γ to K, with 50% and 50% on the layers from the bottom", "0.50 of the way from Γ to M, with 50% and 50% on the layers from the bottom"], "rev-vdW-DF2 with spin–orbit coupling": ["0.23 of the way from Γ to K, with 50% and 50% on the layers from the bottom", "0.54 of the way from Γ to M, with 50% and 50% on the layers from the bottom"], "HSE06": ["0.23 of the way from Γ to K, with 50% and 50% on the layers from the bottom", "0.50 of the way from Γ to M, with 50% and 50% on the layers from the bottom"]}}, "second hollow": {"sites": "AbC BcA", "energy_over_the_first_hollow_meV_per_cell": {"r²SCAN+rVV10": 20.43, "optB86b-vdW": 44.27, "LDA": 99.11, "HSE06-D3(BJ)": 61.06}, "spacing_A": {"r²SCAN+rVV10": 3.066, "rev-vdW-DF2": 2.993, "optB86b-vdW": 2.999, "LDA": 2.899}, "upward_force_left_on_the_upper_layer_eV_per_A_per_cell": {"HSE06-D3(BJ)": -0.111}, "shear_mode_of_rigid_layers_per_cm": {"r²SCAN+rVV10": 14.8, "rev-vdW-DF2": 13.9, "optB86b-vdW": 13.9, "LDA": 13.5}, "breathing_mode_of_rigid_layers_per_cm": {"r²SCAN+rVV10": 29.8, "rev-vdW-DF2": 30.5, "optB86b-vdW": 30.3, "LDA": 31.6}, "gap_eV": {"r²SCAN+rVV10": 1.444, "rev-vdW-DF2": 1.167, "rev-vdW-DF2 with spin–orbit coupling": 1.191, "optB86b-vdW": 1.193, "LDA": 1.093, "HSE06": 2.068}, "valence_and_conduction_edges_against_the_vacuum_above_eV": {"r²SCAN+rVV10": [-6.251, -4.807], "rev-vdW-DF2": [-6.135, -4.969], "rev-vdW-DF2 with spin–orbit coupling": [-6.129, -4.938], "optB86b-vdW": [-6.099, -4.905], "LDA": [-6.034, -4.941], "HSE06": [-6.586, -4.518]}, "their_places": {"r²SCAN+rVV10": ["0.27 of the way from Γ to K, with 50% and 50% on the layers from the bottom", "0.73 of the way from Γ to K, with 50% and 50% on the layers from the bottom"], "rev-vdW-DF2 with spin–orbit coupling": ["0.27 of the way from Γ to K, with 50% and 50% on the layers from the bottom", "0.50 of the way from Γ to M, with 50% and 50% on the layers from the bottom"], "HSE06": ["0.27 of the way from Γ to K, with 50% and 50% on the layers from the bottom", "0.50 of the way from Γ to M, with 50% and 50% on the layers from the bottom"]}}, "bridge": {"sites": "midway between the hollows", "energy_over_the_first_hollow_meV_per_cell": {"r²SCAN+rVV10": 32.43, "LDA": 100.8, "HSE06-D3(BJ)": 71.4}, "spacing_A": {"r²SCAN+rVV10": 3.096, "LDA": 2.847}, "upward_force_left_on_the_upper_layer_eV_per_A_per_cell": {"HSE06-D3(BJ)": -0.111}}, "eclipsed": {"sites": "AbC CaB", "energy_over_the_first_hollow_meV_per_cell": {"r²SCAN+rVV10": 100.16, "optB86b-vdW": 123.3, "LDA": 168.54, "HSE06-D3(BJ)": 190.87}, "spacing_A": {"r²SCAN+rVV10": 3.721, "rev-vdW-DF2": 3.62, "optB86b-vdW": 3.618, "LDA": 3.595}, "upward_force_left_on_the_upper_layer_eV_per_A_per_cell": {"HSE06-D3(BJ)": -0.092}}}, "sliding_between_the_hollows": {"methods_agree_on_the_lower_hollow": "yes", "barrier_from_the_lower_hollow_meV_per_cell": {"r²SCAN+rVV10": 32.67, "LDA": 104.32}, "barrier_from_the_lower_hollow_meV_per_A2": {"r²SCAN+rVV10": 3.032, "LDA": 9.73}, "barrier_from_the_higher_hollow_meV_per_cell": {"r²SCAN+rVV10": 12.24, "LDA": 5.21}, "largest_shear_stress_out_of_the_lower_hollow_MPa": {"r²SCAN+rVV10": 749.0, "optB86b-vdW": 1129.0, "LDA": 2427.0}}, "r²SCAN+rVV10_along_the_long_diagonal": {"shift_from_the_eclipsed_stacking_A": [0.0, 1.018, 2.036, 2.546, 3.055, 3.564, 4.073, 5.091], "energy_meV_per_cell": [100.16, 70.44, 0.0, 18.68, 32.43, 28.16, 20.43, 70.48], "spacing_A": [3.721, 3.409, 2.773, 2.946, 3.096, 3.103, 3.066, 3.421]}, "r²SCAN+rVV10_structure_in_the_first_hollow": {"cell_A": [[3.0547, -1.7636, 0.0], [3.0547, 1.7636, 0.0], [0.0, 0.0, 23.0]], "fractional_positions": {"S": "0.0000 0.0000 0.3314; 0.6667 0.6667 0.4397; 0.0000 0.0000 0.5603; 0.6667 0.6667 0.6686", "Pt": "0.3333 0.3333 0.3859; 0.3333 0.3333 0.6141"}}, "run_times": ["r²SCAN+rVV10 relaxation in VASP, 6 runs (3 to 6 atoms): 50 to 832 s each on 8 vCPUs (AMD EPYC, Intel Xeon).", "r²SCAN+rVV10 relaxation in VASP, 6 runs (6 atoms): 157 to 473 s each on 16 vCPUs (AMD EPYC, Intel Xeon).", "r²SCAN+rVV10 single point and bands in VASP, 2 runs (6 atoms): 88 to 119 s each on 16 vCPUs (AMD EPYC).", "r²SCAN+rVV10 single points in VASP, 2 runs (6 atoms): 250 to 469 s each on 8 vCPUs (AMD EPYC).", "rev-vdW-DF2 relaxation in VASP, 10 runs (3 to 6 atoms): 31 to 328 s each on 8 vCPUs (AMD EPYC, Intel Xeon).", "rev-vdW-DF2 single point and bands in VASP, 2 runs (6 atoms): 58 to 93 s each on 8 vCPUs (AMD EPYC, Intel Xeon).", "rev-vdW-DF2 single point and bands with spin–orbit coupling in VASP, 2 runs (6 atoms): 236 to 271 s each on 16 vCPUs (AMD EPYC).", "rev-vdW-DF2 single points in VASP, 2 runs (6 atoms): 306 to 330 s each on 8 vCPUs (AMD EPYC).", "optB86b-vdW relaxation in VASP, 10 runs (3 to 6 atoms): 22 to 271 s each on 8 vCPUs (AMD EPYC, Intel Xeon).", "optB86b-vdW single point and bands in VASP, 2 runs (6 atoms): 92 to 113 s each on 8 vCPUs (AMD EPYC).", "optB86b-vdW single points in VASP, 2 runs (6 atoms): 246 to 435 s each on 8 vCPUs (AMD EPYC, Intel Xeon).", "LDA relaxation in VASP, 10 runs (3 to 6 atoms): 10 to 370 s each on 8 vCPUs (AMD EPYC, Intel Xeon).", "LDA single point and bands in VASP, 2 runs (6 atoms): 70 to 200 s each on 8 vCPUs (AMD EPYC).", "LDA single points in VASP, 2 runs (6 atoms): 158 to 159 s each on 8 vCPUs (Intel Xeon).", "HSE06-D3(BJ) single point in VASP, 4 runs (6 atoms): 341 to 913 s each on 32 vCPUs (AMD EPYC, Intel Xeon).", "r²SCAN+rVV10 single points with spin in VASP, 2 runs (6 atoms): 278 to 452 s each on 8 vCPUs (AMD EPYC).", "r²SCAN+rVV10 single points of the layers, together and alone, in VASP, 2 runs (6 atoms): 147 to 309 s each on 8 vCPUs (AMD EPYC)."]}